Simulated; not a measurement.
{"material": "P6/mmm TiB₂(10-11) on P6₃mc MoN(10-11)", "family": "joints between two conductors", "design": {"substrate": "MoN", "film": "TiB2", "fit": 1}, "method": "One abrupt interface between two stoichiometric slabs in vacuum, at 0 K, with the film strained to the substrate. Indices are on the axes of each space group's standard setting. Each crystal was relaxed beforehand in r²SCAN+rVV10 in VASP. The learned potential PET-MAD ranked its faces and endings, and with D3 chose the arrangement, and but for magnetic metals and some other magnets set the film's thinning and inner displacements and each slab's far face, which DFT holds as they are. r²SCAN+rVV10 in our DFT code (PAW, 480 eV, dipole correction) relaxed up to 6 Å on each side of the interface, and the same atoms of each slab alone, for up to three pairs of endings. The values are those of the pair with the highest work of separation less the cost of its two cuts, which is the potential's less what the bare slabs gain in DFT.", "check_against_measurements": {"summary": "The works were compared with published values for 30 pairs. The 6 pairs of solid elements, whose values rest on estimated surface energies, were 0.27 J/m² off (root mean square), but the 24 of a metal on a carbide, nitride or boride, mostly measured as liquid drops and then raised by 28% (the median by which the solid metals' calculated surface energies exceed their liquids' measured surface tensions), were 1.3 J/m² too high on average, and their differences hardly beat predicting none (1.15 against 1.26 J/m²). The work functions of 41 faces, nearly all of elements, were 0.31 eV off, and 0.11 eV too low on average. Works between other compounds, and the distance, are unchecked. About a fifth of the library was added after this comparison: most of its magnets, ordered alloys and semimetals, every crystal of over 24 atoms, and those with Pr, Nd or a noble gas.", "properties": {"work of separation": {"bar": "missed, with an error in a change of 1.18 J/m², against a bar of 0.45 and 1.44 for predicting no change", "least_change_taken_as_resolved": "1.45 J/m²"}, "contact potential": {"bar": "missed, with an error in a change of 0.41 eV, against a bar of 0.30 and 0.82 for predicting no change", "least_change_taken_as_resolved": "0.45 eV"}}}, "warnings": ["Nothing tests how far the two crystals would react in time, or whether this interface could be grown. Other faces, endings or oxygen contents can give very different values."], "substrate": {"formula": "MoN", "space_group": "P6_3mc", "lattice_lengths_A": [5.733, 5.733, 5.637], "face": "(10-11)", "cells_in_the_ending": 1, "outer_planes_before_relaxing": "N₂, Mo₄N at 0.5 Å, N at 0.7 Å, Mo₄N₂ at 2.1 Å", "on_the_relaxed_bare_face": "each element's outermost atom lies at a depth of 0.0 Å for N and 0.4 Å for Mo", "bare_work_function_eV": 3.86}, "film": {"formula": "TiB2", "space_group": "P6/mmm", "lattice_lengths_A": [3.026, 3.026, 3.219], "face": "(10-11)", "cells_in_the_ending": 1, "outer_planes_before_relaxing": "B, Ti at 0.3 Å, B at 0.7 Å, B at 2.0 Å", "on_the_relaxed_bare_face": "each element's outermost atom lies at a depth of 0.0 Å for B and 0.3 Å for Ti", "note": "The lattice lengths are the unstrained crystal's, and the bare levels the strained film's.", "bare_work_function_eV": 4.57}, "fit": "7 cells of TiB₂(10-11) on 2 of MoN(10-11), with [10-1-2] along [11-2-3], in 86.1 Å² and 254 atoms; the film is strained by +1.2% and −3.2% in the plane and +0.4% along its normal", "values": {"work_of_separation_J_per_m2": 3.44, "shortest_distance_across_A": 1.53, "contact_potential_eV": 0.71}, "standard_errors": {}, "definitions": {"work_of_separation_J_per_m2": "The energy to part the interface into two relaxed slabs, with the film still strained.", "shortest_distance_across_A": "The shortest distance between an atom of the substrate and one of the film.", "contact_potential_eV": "The film's work function less the substrate's, on the bare faces that join."}, "search": ["the learned potential PET-MAD, with D3's dispersion, relaxed 32 placings, and has a work of separation of 3.89 J/m² for this one", "MoN ends, before relaxing and in one cell of its face, in N₂, Mo₄N at 0.5 Å, N at 0.7 Å, Mo₄N₂ at 2.1 Å", "TiB₂ ends, before relaxing and in one cell of its face, in B, Ti at 0.3 Å, B at 0.7 Å, B at 2.0 Å"], "other_endings": [], "bonding": "shortest distance across 1.53 Å (B–N, the film's atom first); contacts within 1.17 times their covalent radii and 0.7 Å of both atoms' shortest: B–N 2.3 per nm² at 1.53–1.57 Å, Ti–N 4.6 per nm² at 2.00–2.40 Å, B–Mo 10.4 per nm² at 2.18–2.78 Å, Ti–Mo 5.8 per nm² at 2.58–2.86 Å", "structure": {"cell_A": [[-2.867, 7.512, 0.0], [-8.6, -7.512, 0.0], [0.0, 0.0, 40.32]], "symbols": "N N Mo Mo Mo Mo N N N N Mo Mo Mo Mo N N N N Mo Mo Mo Mo N N N N Mo Mo Mo Mo N N N N Mo Mo Mo Mo N N N N Mo Mo Mo Mo N N N N Mo Mo Mo Mo N N N N Mo Mo Mo Mo N N N N Mo Mo Mo Mo N N N N Mo Mo Mo Mo N N N N Mo Mo Mo Mo N N N N Mo Mo Mo Mo N N N N Mo Mo Mo Mo N N N N Mo Mo Mo Mo N N N N Mo Mo Mo Mo N N N N Mo Mo Mo Mo N N B Ti B B Ti B B Ti B B Ti B B Ti B B Ti B B Ti B B Ti B B Ti B B Ti B B Ti B B Ti B B Ti B B Ti B B Ti B B Ti B B Ti B B Ti B B Ti B B Ti B B Ti B B Ti B B Ti B B Ti B B Ti B B Ti B B Ti B B Ti B B Ti B B Ti B B Ti B B Ti B B Ti B B Ti B B Ti B B Ti B B Ti B B Ti B B Ti B B Ti B B Ti B B Ti B", "substrate_atoms": 128, "positions_from_the_learned_potential_A": [[-10.04, -0.77, 7.21], [-7.17, -0.76, 7.21], [-2.87, 5.33, 7.64], [-4.31, 1.41, 7.64], [-1.43, 1.41, 7.65], [-8.6, -2.19, 7.65], [-1.43, 3.57, 7.7], [-4.3, 3.57, 7.71], [-2.87, 0.86, 9.08], [-8.6, -6.67, 9.09], [-8.6, -4.54, 9.15], [-7.2, -0.8, 9.32], [-10.0, -0.8, 9.32], [-2.86, 2.97, 9.15], [-2.87, 5.15, 9.66], [-8.6, -2.41, 9.72], [-1.44, 2.62, 10.84], [-4.3, 2.66, 10.83], [-2.92, 1.06, 11.29], [-10.12, -2.75, 11.32], [-7.09, -2.73, 11.32], [-8.57, -6.44, 11.31], [-7.17, -0.56, 11.51], [-10.04, -0.6, 11.51], [-8.6, -3.28, 12.73], [-2.87, 4.1, 12.85], [-2.87, 6.26, 12.97], [-4.42, 2.55, 13.02], [-1.32, 2.55, 13.02], [-8.6, -1.19, 13.09], [-2.87, 1.02, 13.35], [-8.6, -6.63, 13.47], [-7.17, -1.64, 14.59], [-10.03, -1.64, 14.59], [-8.6, -3.3, 14.95], [-1.55, 0.53, 14.98], [-4.18, 0.53, 14.98], [-2.87, 4.33, 15.03], [-4.3, 2.66, 15.22], [-1.43, 2.66, 15.22], [-2.84, 7.45, 16.43], [-8.61, -0.15, 16.54], [-2.89, 2.02, 16.69], [-10.1, -1.76, 16.71], [-7.1, -1.74, 16.72], [-8.55, -5.48, 16.72], [-8.61, -3.3, 17.12], [-2.84, 4.14, 17.18], [-4.29, 1.61, 18.27], [-1.42, 1.68, 18.3], [-0.09, 0.01, 18.62], [-7.28, -3.69, 18.77], [-9.95, -3.71, 18.82], [-2.8, 0.05, 18.72], [-10.03, -1.55, 18.89], [-7.21, -1.52, 18.9], [-2.81, 3.17, 20.29], [-8.55, -4.18, 20.37], [-8.63, -2.03, 20.41], [-1.38, 1.44, 20.47], [-4.11, 1.53, 20.4], [-2.88, 5.3, 20.39], [-11.34, -0.06, 20.65], [-8.57, 0.12, 20.73], [-4.3, -0.77, 7.21], [-1.43, -0.76, 7.21], [-5.74, -2.18, 7.64], [-7.17, -6.1, 7.64], [-7.16, 1.41, 7.65], [-2.87, -2.19, 7.65], [-7.17, 3.57, 7.7], [-7.17, -3.95, 7.71], [-8.6, 0.86, 9.08], [-5.73, 0.84, 9.09], [-5.74, 2.97, 9.15], [-1.47, -0.8, 9.32], [-4.26, -0.8, 9.32], [-5.73, -4.54, 9.15], [-5.73, -2.36, 9.66], [-2.87, -2.41, 9.72], [-7.17, 2.62, 10.84], [-7.17, -4.85, 10.83], [-8.65, 1.06, 11.29], [-4.38, -2.75, 11.32], [-4.22, 4.78, 11.32], [-5.7, 1.07, 11.31], [-1.43, -0.56, 11.51], [-4.3, -0.6, 11.51], [-5.73, 4.23, 12.73], [-5.73, -3.42, 12.85], [-5.73, -1.25, 12.97], [-7.28, -4.96, 13.02], [-7.05, 2.55, 13.02], [-2.87, -1.19, 13.09], [-8.6, 1.02, 13.35], [-5.73, 0.89, 13.47], [-4.3, 5.87, 14.59], [-4.3, -1.64, 14.59], [-5.73, 4.21, 14.95], [-7.28, 0.53, 14.98], [-9.92, 0.53, 14.98], [-5.73, -3.19, 15.03], [-7.17, -4.85, 15.22], [-7.17, 2.66, 15.22], [-5.74, -0.09, 16.52], [-2.85, -0.16, 16.57], [-8.66, 2.03, 16.69], [-4.37, -1.75, 16.7], [-4.17, 5.8, 16.75], [-5.67, 2.02, 16.69], [-5.69, 4.22, 17.1], [-5.75, -3.36, 17.16], [-7.21, -5.86, 18.37], [-7.16, 1.71, 18.23], [-5.81, 0.12, 18.74], [-4.32, 3.76, 18.76], [-4.25, -3.69, 18.69], [-8.53, 0.16, 18.71], [-4.33, -1.53, 18.92], [-4.3, 5.88, 18.95], [-5.75, -4.2, 20.03], [-5.7, 3.16, 20.16], [-2.93, -2.28, 20.35], [-7.24, 1.71, 20.41], [-7.17, -5.87, 20.72], [-5.76, -2.18, 20.33], [-5.78, 0.26, 20.96], [-2.83, -0.13, 20.92], [-5.85, 3.2, 33.11], [-6.69, 1.12, 32.81], [-7.5, 3.23, 32.64], [-5.01, -3.29, 31.16], [-5.82, 3.14, 30.8], [-3.77, -2.24, 30.49], [-7.01, 1.97, 29.11], [-4.96, -3.41, 28.79], [-5.77, 3.01, 28.45], [-6.15, 4.01, 27.09], [-6.97, 1.84, 26.75], [-4.91, -3.54, 26.43], [-5.3, 1.75, 25.07], [-6.11, 3.87, 24.73], [-6.93, 1.71, 24.35], [-7.28, 2.69, 22.88], [-5.27, 1.6, 22.75], [-6.04, 3.85, 22.36], [-8.71, 2.13, 33.11], [-9.56, 0.05, 32.81], [-7.5, -5.35, 32.64], [-7.87, -4.37, 31.16], [-8.69, 2.06, 30.8], [-6.64, -3.32, 30.49], [-9.88, 0.9, 29.11], [-7.83, -4.48, 28.79], [-8.64, 1.93, 28.45], [-6.15, -4.58, 27.09], [-9.83, 0.77, 26.76], [-7.77, -4.6, 26.42], [-8.16, 0.67, 25.06], [-6.1, -4.71, 24.71], [-9.79, 0.64, 24.42], [-7.31, -5.86, 23.06], [-8.22, 0.5, 22.67], [-6.08, -4.84, 22.42], [-5.85, -1.09, 33.11], [-6.69, -3.17, 32.81], [-7.5, -1.06, 32.64], [-7.87, -0.07, 31.16], [-5.82, -1.16, 30.8], [-6.64, 0.97, 30.49], [-7.01, -2.32, 29.11], [-7.83, -0.19, 28.79], [-5.77, -1.28, 28.45], [-6.15, -0.29, 27.09], [-6.96, -2.45, 26.74], [-7.77, -0.32, 26.42], [-5.29, -2.54, 25.08], [-6.11, -0.42, 24.7], [-6.9, -2.57, 24.35], [-7.25, -1.6, 22.86], [-5.14, -2.67, 22.8], [-5.89, -0.61, 22.21], [-8.71, -6.45, 33.11], [-3.83, 6.49, 32.81], [-1.76, 1.08, 32.64], [-2.14, 2.07, 31.16], [-8.69, -6.52, 30.8], [-9.5, -4.39, 30.49], [-1.28, -0.18, 29.11], [-2.09, 1.95, 28.79], [-8.64, -6.65, 28.45], [-9.02, -5.65, 27.09], [-1.23, -0.3, 26.77], [-2.05, 1.83, 26.43], [-11.03, -0.39, 25.08], [-8.98, -5.77, 24.74], [-1.18, -0.4, 24.42], [-1.56, 0.66, 23.08], [-11.01, -0.48, 22.65], [-8.95, -5.82, 22.51], [-8.71, -2.16, 33.11], [-9.56, -4.24, 32.81], [-10.36, -2.13, 32.64], [-10.74, -1.15, 31.16], [-8.69, -2.23, 30.8], [-9.5, -0.1, 30.49], [-9.88, -3.4, 29.11], [-10.69, -1.27, 28.79], [-8.64, -2.36, 28.45], [-9.02, -1.36, 27.09], [-9.83, -3.52, 26.75], [-10.64, -1.39, 26.43], [-8.16, -3.61, 25.04], [-8.97, -1.49, 24.71], [-9.79, -3.65, 24.4], [-10.19, -2.65, 23.01], [-8.12, -3.76, 22.61], [-8.94, -1.65, 22.52], [-2.98, -0.01, 33.11], [-3.83, -2.1, 32.81], [-4.63, 0.01, 32.64], [-5.01, 1.0, 31.16], [-2.96, -0.08, 30.8], [-3.77, 2.05, 30.49], [-4.15, -1.25, 29.11], [-4.96, 0.88, 28.79], [-2.91, -0.21, 28.45], [-3.29, 0.79, 27.09], [-4.1, -1.38, 26.77], [-4.91, 0.75, 26.42], [-2.42, -1.46, 25.09], [-3.23, 0.67, 24.72], [-4.04, -1.49, 24.45], [-4.41, -0.5, 23.13], [-2.35, -1.54, 22.76], [-3.18, 0.53, 22.28], [-2.98, 4.28, 33.11], [-3.83, 2.2, 32.81], [-4.63, 4.3, 32.64], [-5.01, 5.29, 31.16], [-2.96, 4.21, 30.8], [-3.77, 6.34, 30.49], [-4.15, 3.04, 29.11], [-4.96, 5.17, 28.79], [-2.91, 4.08, 28.45], [-3.29, 5.08, 27.09], [-4.1, 2.92, 26.76], [-4.91, 5.05, 26.43], [-2.43, 2.84, 25.07], [-3.24, 4.96, 24.74], [-4.06, 2.79, 24.4], [-4.47, 3.8, 23.05], [-2.45, 2.77, 22.67], [-3.23, 4.9, 22.53]], "relaxed_positions_A": [[-10.04, -0.77, 7.21], [-7.17, -0.76, 7.21], [-2.87, 5.33, 7.64], [-4.31, 1.41, 7.64], [-1.43, 1.41, 7.65], [-8.6, -2.19, 7.65], [-1.43, 3.57, 7.7], [-4.3, 3.57, 7.71], [-2.87, 0.86, 9.08], [-8.6, -6.67, 9.09], [-8.6, -4.54, 9.15], [-7.2, -0.8, 9.32], [-10.0, -0.8, 9.32], [-2.86, 2.97, 9.15], [-2.87, 5.15, 9.66], [-8.6, -2.41, 9.72], [-1.44, 2.62, 10.84], [-4.3, 2.66, 10.83], [-2.92, 1.06, 11.29], [-10.12, -2.75, 11.32], [-7.09, -2.73, 11.32], [-8.57, -6.44, 11.31], [-7.17, -0.56, 11.51], [-10.04, -0.6, 11.51], [-8.6, -3.28, 12.73], [-2.87, 4.1, 12.85], [-2.87, 6.26, 12.97], [-4.42, 2.55, 13.02], [-1.32, 2.55, 13.02], [-8.6, -1.19, 13.09], [-2.87, 1.02, 13.35], [-8.6, -6.63, 13.47], [-7.17, -1.64, 14.59], [-10.03, -1.64, 14.59], [-8.6, -3.3, 14.95], [-1.55, 0.53, 14.98], [-4.18, 0.53, 14.98], [-2.87, 4.33, 15.03], [-4.3, 2.66, 15.22], [-1.43, 2.66, 15.22], [-2.84, 7.47, 16.44], [-8.6, -0.13, 16.55], [-2.86, 2.03, 16.69], [-10.1, -1.73, 16.71], [-7.07, -1.71, 16.73], [-8.6, -5.47, 16.74], [-8.6, -3.28, 17.11], [-2.85, 4.17, 17.17], [-4.29, 1.64, 18.25], [-1.43, 1.67, 18.3], [-0.06, -0.02, 18.64], [-7.28, -3.64, 18.78], [-9.97, -3.69, 18.79], [-2.82, 0.06, 18.73], [-10.03, -1.55, 18.9], [-7.22, -1.47, 18.92], [-2.82, 3.16, 20.33], [-8.57, -4.15, 20.37], [-8.64, -2.0, 20.43], [-1.37, 1.49, 20.46], [-4.18, 1.5, 20.39], [-2.86, 5.29, 20.46], [-11.35, -0.04, 20.69], [-8.57, 0.22, 20.74], [-4.3, -0.77, 7.21], [-1.43, -0.76, 7.21], [-5.74, -2.18, 7.64], [-7.17, -6.1, 7.64], [-7.16, 1.41, 7.65], [-2.87, -2.19, 7.65], [-7.17, 3.57, 7.7], [-7.17, -3.95, 7.71], [-8.6, 0.86, 9.08], [-5.73, 0.84, 9.09], [-5.74, 2.97, 9.15], [-1.47, -0.8, 9.32], [-4.26, -0.8, 9.32], [-5.73, -4.54, 9.15], [-5.73, -2.36, 9.66], [-2.87, -2.41, 9.72], [-7.17, 2.62, 10.84], [-7.17, -4.85, 10.83], [-8.65, 1.06, 11.29], [-4.38, -2.75, 11.32], [-4.22, 4.78, 11.32], [-5.7, 1.07, 11.31], [-1.43, -0.56, 11.51], [-4.3, -0.6, 11.51], [-5.73, 4.23, 12.73], [-5.73, -3.42, 12.85], [-5.73, -1.25, 12.97], [-7.28, -4.96, 13.02], [-7.05, 2.55, 13.02], [-2.87, -1.19, 13.09], [-8.6, 1.02, 13.35], [-5.73, 0.89, 13.47], [-4.3, 5.87, 14.59], [-4.3, -1.64, 14.59], [-5.73, 4.21, 14.95], [-7.28, 0.53, 14.98], [-9.92, 0.53, 14.98], [-5.73, -3.19, 15.03], [-7.17, -4.85, 15.22], [-7.17, 2.66, 15.22], [-5.73, -0.06, 16.53], [-2.85, -0.14, 16.58], [-8.62, 2.04, 16.68], [-4.38, -1.72, 16.71], [-4.16, 5.84, 16.78], [-5.71, 2.04, 16.69], [-5.7, 4.24, 17.12], [-5.75, -3.33, 17.17], [-7.22, -5.84, 18.34], [-7.16, 1.7, 18.24], [-5.78, 0.13, 18.73], [-4.25, 3.81, 18.78], [-4.27, -3.66, 18.7], [-8.6, 0.18, 18.72], [-4.33, -1.52, 18.95], [-4.29, 5.92, 18.98], [-5.76, -4.22, 20.03], [-5.68, 3.19, 20.09], [-2.92, -2.27, 20.38], [-7.17, 1.69, 20.35], [-7.24, -5.84, 20.75], [-5.77, -2.17, 20.34], [-5.81, 0.28, 21.0], [-2.87, -0.09, 20.95], [-5.95, 3.19, 33.17], [-6.79, 1.1, 32.87], [-7.6, 3.21, 32.71], [-5.11, -3.31, 31.22], [-5.92, 3.12, 30.86], [-3.87, -2.26, 30.55], [-7.11, 1.95, 29.18], [-5.06, -3.43, 28.85], [-5.87, 2.99, 28.51], [-6.25, 3.99, 27.15], [-7.07, 1.82, 26.81], [-5.02, -3.55, 26.49], [-5.41, 1.75, 25.12], [-6.21, 3.86, 24.79], [-7.03, 1.7, 24.41], [-7.38, 2.67, 22.91], [-5.34, 1.59, 22.83], [-6.14, 3.84, 22.42], [-8.82, 2.11, 33.17], [-9.66, 0.03, 32.87], [-7.6, -5.37, 32.71], [-7.97, -4.38, 31.22], [-8.79, 2.04, 30.86], [-6.74, -3.34, 30.55], [-9.98, 0.88, 29.18], [-7.93, -4.5, 28.85], [-8.74, 1.92, 28.51], [-6.25, -4.6, 27.15], [-9.93, 0.76, 26.82], [-7.88, -4.61, 26.48], [-8.26, 0.66, 25.1], [-6.21, -4.72, 24.77], [-9.9, 0.64, 24.46], [-7.43, -5.85, 23.11], [-8.33, 0.5, 22.71], [-6.2, -4.82, 22.49], [-5.95, -1.11, 33.17], [-6.79, -3.19, 32.87], [-7.6, -1.08, 32.71], [-7.97, -0.09, 31.22], [-5.92, -1.17, 30.86], [-6.74, 0.96, 30.55], [-7.11, -2.34, 29.18], [-7.93, -0.21, 28.85], [-5.87, -1.3, 28.51], [-6.25, -0.3, 27.15], [-7.07, -2.46, 26.8], [-7.88, -0.33, 26.48], [-5.4, -2.56, 25.11], [-6.21, -0.42, 24.74], [-7.01, -2.57, 24.37], [-7.35, -1.61, 22.86], [-5.25, -2.68, 22.82], [-5.98, -0.6, 22.25], [-8.82, -6.47, 33.17], [-3.93, 6.47, 32.87], [-1.86, 1.07, 32.71], [-2.24, 2.05, 31.22], [-8.79, -6.54, 30.86], [-9.6, -4.41, 30.55], [-1.38, -0.2, 29.18], [-2.19, 1.94, 28.85], [-8.74, -6.67, 28.51], [-9.12, -5.67, 27.15], [-1.34, -0.32, 26.83], [-2.15, 1.82, 26.49], [-11.13, -0.4, 25.13], [-9.08, -5.77, 24.8], [-1.29, -0.4, 24.48], [-1.68, 0.67, 23.16], [-11.13, -0.45, 22.7], [-9.09, -5.79, 22.57], [-8.82, -2.18, 33.17], [-9.66, -4.26, 32.87], [-10.46, -2.15, 32.71], [-10.84, -1.16, 31.22], [-8.79, -2.25, 30.86], [-9.6, -0.12, 30.55], [-9.98, -3.42, 29.18], [-10.79, -1.28, 28.85], [-8.74, -2.38, 28.51], [-9.12, -1.38, 27.15], [-9.93, -3.54, 26.81], [-10.75, -1.4, 26.49], [-8.26, -3.61, 25.08], [-9.08, -1.5, 24.76], [-9.9, -3.65, 24.43], [-10.31, -2.63, 23.03], [-8.23, -3.76, 22.65], [-9.06, -1.63, 22.54], [-3.08, -0.03, 33.17], [-3.93, -2.12, 32.87], [-4.73, -0.01, 32.71], [-5.11, 0.98, 31.22], [-3.06, -0.1, 30.86], [-3.87, 2.03, 30.55], [-4.25, -1.27, 29.18], [-5.06, 0.86, 28.85], [-3.01, -0.23, 28.51], [-3.39, 0.77, 27.15], [-4.2, -1.39, 26.82], [-5.02, 0.74, 26.48], [-2.52, -1.47, 25.14], [-3.34, 0.67, 24.79], [-4.14, -1.5, 24.48], [-4.51, -0.5, 23.16], [-2.47, -1.53, 22.81], [-3.28, 0.52, 22.33], [-3.08, 4.26, 33.17], [-3.93, 2.18, 32.87], [-4.73, 4.29, 32.71], [-5.11, 5.27, 31.22], [-3.06, 4.19, 30.86], [-3.87, 6.32, 30.55], [-4.25, 3.02, 29.18], [-5.06, 5.15, 28.85], [-3.01, 4.06, 28.51], [-3.39, 5.06, 27.15], [-4.2, 2.9, 26.82], [-5.02, 5.04, 26.5], [-2.54, 2.83, 25.11], [-3.35, 4.95, 24.79], [-4.16, 2.78, 24.44], [-4.57, 3.8, 23.07], [-2.56, 2.76, 22.68], [-3.37, 4.93, 22.55]], "largest_force_eV_per_A": 0.068}, "run_times": ["structure search with the learned potential PET-MAD and D3 (254 atoms): 571 s on 16 vCPUs (AMD EPYC).", "r²SCAN+rVV10 relaxation of a slab in our DFT code, 3 runs (126 to 254 atoms): 108 to 992 s each on 16 vCPUs (AMD EPYC, Intel Xeon).", "r²SCAN+rVV10 single point of a slab in our DFT code (254 atoms): 331 s on 60 vCPUs (AMD EPYC).", "r²SCAN+rVV10 single point of a slab in our DFT code, 2 runs (126 to 128 atoms): 54 to 84 s each on 16 vCPUs (AMD EPYC)."]}